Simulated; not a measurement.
{"formula": "TiVWIr", "space_group": "F-43m", "property": "optical response and colour of a metal", "method": {"name": "r²SCAN", "program": "dft", "known_error": "In our tests on 21 metals, its reflectance near 633 nm missed the measured one by 4 percentage points in the median, but by 19 to 28 in copper, TiN and AuAl₂, and in an earlier test by 38 in VN."}, "notes": ["The spectrum is that of independent particles, without local fields or spin–orbit coupling. The free electrons' damping isn't calculated, but taken as 0.1 eV. The transitions between bands are smeared by 0.1 eV, and their lifetimes, which would smooth peaks and dips, are left out.", "A reflectance is a flat surface's at normal incidence, and the colour is that of its mirror reflection in daylight. They and ε are means over polarisations. The film is free-standing and has that mean ε, and the sunlight is AM1.5G. The sphere is far smaller than the wavelength, and a value for a range is a mean over photon energy. The dip is the lowest clear local minimum from 390 to 750 nm, and its place is only rough.", "The lowest plasmon is taken as the first energy at which ε₁ rises through zero with an ε₂ under 2, or under 5 if that zero is sharp. The strongest peak of energy loss can lie far higher. Over 8 eV ε₁ often grazes zero, so the plasmon can be many eV wide, and another zero could have counted. Its energy hasn't been tested against measurement."], "values": {"unscreened_plasma_energy_of_free_electrons_eV": 2.79, "lowest_plasmon_eV": 14.08, "interband_onset_eV": null, "reflectance_percent": {"450 nm": 64, "550 nm": 60, "633 nm": 63, "650 nm": 65}, "permittivity_at_633_nm": {"ε1": -4.9, "ε2": 31}, "dip_in_reflectance": {"wavelength_nm": 560, "reflectance_percent": 60}, "interband_ε2": {"0.5 eV": 62, "0.75 eV": 55, "1 eV": 51, "1.25 eV": 86, "1.5 eV": 71, "2 eV": 31, "3 eV": 24, "5 eV": 17}, "plasmonic_quality_−ε1/ε2_at_633_nm": 0.16, "colour_CIELAB": {"L*": 82, "a*": 2, "b*": -2, "C*": 3}, "sunlight_absorbed_by_an_opaque_piece_percent": 34, "daylight_through_a_10_nm_film_percent": 13, "absorption_of_a_small_sphere_in_water_um2_per_um3": {"400 to 700 nm": 8.8, "700 to 1350 nm": 2.0}, "mean_interband_ε2_from_800_to_2500_nm": 66}, "structure": {"cell": {"a": 6.145}, "sites": [["Ti", "4a", 0, 0, 0], ["V", "4b", 0.5, 0.5, 0.5], ["W", "4c", 0.25, 0.25, 0.25], ["Ir", "4d", 0.75, 0.75, 0.75]], "relaxed_in": "r²SCAN", "starting_structure": "a calculated one from the Alexandria database"}, "ground_state": {"method": "r²SCAN", "program": "dft", "energy_above_hull_meV_per_atom": 86, "magnetic_order": "none"}, "notes_on_the_results": {"notes": ["The mean ε₁ first rises through zero at 0.26 eV, but with an ε₂ of 129 that is too damped to count as a plasmon. The lowest zero that is sharp, or has little loss, is the plasmon at 14.08 eV.", "Up to 8 eV, the mean ε₂ of the transitions between bands has a local peak of 95 at 1.3 eV. It is already over 1 at 0.3 eV, the lowest energy that is looked at, so no onset is given. A clear window, in which it stays under 1 just above the plasmon, is looked for only where the plasmon lies under 5 eV.", "The absorption of a small sphere of it in water has no strong, clear peak between 0.5 and 5 eV, but rises to 31 μm² per μm³ by 5 eV. The sphere's plasmon needs ε₁ near −3.5 and a small ε₂.", "The remaining notes are on the crystal's structure and ground state.", "Spin–orbit coupling takes the ground state's density of states at the Fermi level from 0.21 to 0.10 per eV per atom."]}, "run_times": {"this_property": ["r²SCAN single point with independent-particle optics (4 atoms, 1,024 k-points, 67 bands, k·p interpolation between the k-points): 35 s on 4 vCPUs (AMD EPYC)."]}}